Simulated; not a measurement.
{"formula": "La2CoPtO6", "space_group": "P2_1/c", "property": "electronic permittivity and Born charges", "method": {"name": "HSE06 perturbation theory, with the ions held, on the structure from r²SCAN+U (U = 2.3 eV on Co), in its magnetic order", "program": "dft", "known_error": "In our tests of HSE06 on 15 magnetic insulators, beside four in which it gave no value or didn't finish, the electronic permittivity was typically 6% from the measured one, and no crystal's mean error was much over 10%, except in two compounds of Eu, whose values were 20 and 51% too high."}, "notes": ["The indices and the reflectance, at normal incidence, hold well below the gap and above the vibrations, and the polarisability is by Clausius and Mossotti's relation. A single permittivity is a mean over directions, and the single index and the reflectance follow from the mean electronic permittivity. The principal indices are listed lowest first, and the birefringence is their spread.", "Tensors have x along a and y in the plane of a and b, and a Born tensor is that of the atom at its site's listed position, with a row for each direction of the field. An element's sites are numbered in the structure's order.", "The structure's stability wasn't tested in HSE06.", "The values leave out spin–orbit coupling.", "The remaining notes are on the crystal's structure and ground state.", "In our tests on oxides, the gap in r²SCAN with a U missed measured ones by 0.5 eV on average, and was about as often too wide as too narrow.", "r²SCAN+U can choose the wrong magnetic order, or give one to a crystal that really has none."], "caution": "Some of these results are doubtful; see the notes after them.", "structure": {"cell": {"a": 5.576, "b": 5.719, "c": 9.688, "beta": 125.13}, "sites": [["La", "4e", 0.2385, 0.0482, 0.7501], ["Co", "2a", 0, 0, 0], ["Pt", "2d", 0.5, 0, 0.5], ["O", "4e", 0.1611, 0.2022, 0.4543], ["O", "4e", 0.251, 0.7105, 0.4518], ["O", "4e", 0.3403, 0.024, 0.2521]], "relaxed_in": "r²SCAN+U (U = 2.3 eV on Co)", "starting_structure": "a calculated one from the Open Quantum Materials Database"}, "values": {"electronic_permittivity": 5.41, "refractive_index": 2.33, "principal_refractive_indices": [2.312, 2.332, 2.335], "birefringence": 0.024, "reflectance_below_the_gap": 0.159, "electronic_polarisability_Å3_per_formula_unit": 18.0, "electronic_permittivity_tensor": [[5.4, 0, 0.05], [0, 5.44, 0], [0.05, 0, 5.39]], "born_charges_e": [{"site": "La", "mean": 4.26, "tensor": [[4.41, 0.31, 0.23], [0.24, 4.25, 0.05], [-0.15, 0.28, 4.13]]}, {"site": "Co", "mean": 2.56, "tensor": [[2.41, 0.24, -0.32], [-0.23, 2.7, 0.2], [0.34, 0.24, 2.58]]}, {"site": "Pt", "mean": 2.66, "tensor": [[2.64, 0.15, 0.16], [0.03, 2.64, -0.07], [-0.03, -0.02, 2.7]]}, {"site": "O1", "mean": -2.28, "tensor": [[-2.63, 0.49, -0.15], [0.53, -2.3, 0.1], [-0.16, 0, -1.92]]}, {"site": "O2", "mean": -2.3, "tensor": [[-2.18, -0.57, -0.28], [-0.48, -2.85, -0.4], [-0.22, -0.31, -1.87]]}, {"site": "O3", "mean": -2.29, "tensor": [[-2.12, 0.27, 0.27], [0.28, -1.77, 0.14], [0.37, 0.11, -2.99]]}]}, "ground_state": {"method": "r²SCAN+U", "program": "dft", "energy_above_hull_meV_per_atom": 0, "magnetic_order": "antiferromagnetic"}, "notes_on_the_results": {"notes": ["The field's k-mesh was a little too coarse. So HSE06's response is corrected by half of the change that PBEsol+U shows from that mesh to a converged one, since HSE06's electronic permittivity changed by about that share in our tests. Uncorrected, the mean electronic permittivity is 5.37."]}, "run_times": {"this_property": ["HSE06 single point (40 atoms, 12 k-points, spin-polarised): 25 min on 16 vCPUs (AMD EPYC).", "HSE06 DFPT permittivity and Born charges with their ground state (40 atoms, 12 k-points, spin-polarised): 72 min on 32 vCPUs (AMD EPYC).", "PBEsol+U single point, 2 runs (40 atoms, 16 k-points, spin-polarised): 47 to 95 s each on 4 vCPUs (AMD EPYC).", "PBEsol+U single point (40 atoms, 80 k-points, spin-polarised): 40 s on 16 vCPUs (AMD EPYC).", "PBEsol+U search for the lowest filling of the orbitals (40 atoms, 9 k-points, spin-polarised, light settings): 3.1 min on 4 vCPUs (AMD EPYC).", "PBEsol+U single point with band energies, 3 runs (40 atoms, 80 k-points, spin-polarised): from 48 s (bands at 17 k-points) to 90 s (bands at 61 k-points) on 16 vCPUs (AMD EPYC), summing to 3.5 min.", "PBEsol+U DFPT permittivity and Born charges with their ground state (40 atoms, 12 k-points, spin-polarised): 8.8 min on 16 vCPUs (AMD EPYC).", "PBEsol+U DFPT permittivity and Born charges with their ground state (40 atoms, 32 k-points, 128-point k-mesh for the field's response in a reduced basis, spin-polarised): 12 min on 32 vCPUs (AMD EPYC).", "Together these used 55 vCPU-hours."]}}